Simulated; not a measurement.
{"formula": "Sr2EuAmO6", "space_group": "P2_1/c", "property": "orbital make-up of the electronic states", "method": {"name": "r²SCAN, with Löwdin's projections of the states", "program": "our DFT code", "known_error": "In our tests on 61 crystals, our DFT code and VASP agreed within 0.05 eV on a centre and 1 point on a share nine times in ten, but another choice of orbitals often changes a share by 10 to 60% of itself, and typically moves a centre by 0.1 eV, or by 0.3 for an early metal's d and 0.7 for a metal's p."}, "notes": ["Our DFT code projects the states on free atoms' orbitals, made orthogonal by Löwdin's method, and our own script averages over energy, so counts and shares are approximate.", "A shell's centre is the mean energy of the middle 80% of its filled states, over all its element's atoms, and its marks are the means around their 10% and 90% points. Its count includes its share of the bonds, so a formally empty shell has one too.", "What a shell has below the lowest energy that is counted, as in the 2s bands of N, O and F, is left out, so its count can be short.", "Energies are from the valence-band top, and states are counted down to −12 eV. A shell may have gaps between its marks, so its centre is a mean and needn't be a level. Weight in a distant band can pull a mark far out, and the centre too.", "In reality the 5f states of Am are much changed by spin–orbit coupling and by correlation, which are left out, so their figures are only a rough guide.", "The shares of the highest filled and the lowest empty state are means over any states that are degenerate with them. Those within 0.3 eV can differ, since a flatter band nearby can outweigh that state.", "The rest of the states lies in shells that aren't named, such as most elements' outer s, or in no orbital, as between the atoms. Most metals' empty p shells aren't projected on, so their neighbours' counts and shares take in part of that weight.", "The empty d shell of Sr is projected on for the shares, and not for the counts.", "The d shells of Sr, Eu and Am are wide enough to take in part of the neighbours' states, so their weight in the filled states can be too high.", "These states are calculated without spin–orbit coupling, which would split Eu 4f, and could mix or swap the make-up of the band edges.", "The remaining notes are on the crystal's structure and ground state.", "Nearly all the compounds of Am from which the hull is built are copies of like elements' compounds, so a missing competing phase is likelier than usual.", "r²SCAN puts Eu's filled 4f levels too high, which narrows the gap of a compound of divalent Eu or closes it, and its volume can be 5% too small. It also binds trivalent Eu too weakly, by about 0.6 eV for each Eu atom beyond its usual error, in our test against measurement.", "A partly filled 5f shell has several states in r²SCAN, and a calculation can end in one that is up to 0.1 eV per atom above the lowest, with another gap and another ranking of the magnetic orders. In our tests against measurement, r²SCAN bound trivalent americium too weakly, by about 0.8 eV for each Am atom, and tetravalent by 0.4. So it can make americium divalent where it really isn't.", "The ground state's moments on americium are the spins alone, without the orbital moments that spin–orbit coupling brings. In trivalent americium, the usual kind, the orbital moment cancels the spin, so americium may really have no moment.", "r²SCAN puts the filled 5f levels of americium too high and the empty ones too low, so the real gap may be much wider than r²SCAN's, as it was by 1.5 to 2 eV in our tests of three dioxides.", "The ground state's two gaps alone don't show whether spin–orbit coupling has inverted the bands.", "With spin–orbit coupling a gap in r²SCAN is usually too narrow, unless the bands are inverted, so it needn't be nearer the real one than the gap without.", "r²SCAN can choose the wrong magnetic order, or give one to a crystal that really has none."], "caution": "The crystal's structure or ground state is in some doubt; see the notes after the results.", "structure": {"cell": {"a": 5.962, "b": 6.094, "c": 10.385, "beta": 125.17}, "sites": [["Sr", "4e", 0.2357, 0.0461, 0.7487], ["Eu", "2a", 0, 0, 0], ["Am", "2d", 0.5, 0, 0.5], ["O", "4e", 0.1639, 0.1958, 0.4488], ["O", "4e", 0.2451, 0.7145, 0.4395], ["O", "4e", 0.3646, 0.0429, 0.2611]], "relaxed_in": "r²SCAN", "starting_structure": "a guess, made by putting other elements into another crystal's structure, with its cell estimated from like compounds, by learned potentials and a fit to DFT's volumes"}, "values": {"filled_shells": {"Eu 5d": {"electrons_per_atom": 1.2, "centre_eV": -3.0, "lower_mark_eV": -3.9, "upper_mark_eV": -1.6}, "Eu 4f": {"electrons_per_atom": 6.2, "centre_eV": -1.08, "lower_mark_eV": -2.1, "upper_mark_eV": -0.4}, "Am 6d": {"electrons_per_atom": 1.5, "centre_eV": -3.37, "lower_mark_eV": -3.9, "upper_mark_eV": -2.5}, "Am 5f": {"electrons_per_atom": 5.8, "centre_eV": -1.36, "lower_mark_eV": -2.9, "upper_mark_eV": -0.3}, "O 2p": {"electrons_per_atom": 4.9, "centre_eV": -2.43, "lower_mark_eV": -3.6, "upper_mark_eV": -1.2}}, "shares_within_0.3_eV_of_the_valence_band_top_percent": {"Am 5f": 41, "O 2p": 33, "Eu 4f": 22, "Sr 4d": 1, "Eu 5d": 1, "the rest": 2}, "shares_within_0.3_eV_of_the_conduction_band_bottom_percent": {"Eu 4f": 77, "O 2p": 11, "Am 5f": 9, "the rest": 2}, "shares_of_the_highest_filled_state_percent": {"Am 5f": 38, "O 2p": 37, "Eu 4f": 22, "Sr 4d": 1, "the rest": 3}, "shares_of_the_lowest_empty_state_percent": {"Eu 4f": 72, "Am 5f": 14, "O 2p": 11, "Sr 4d": 1, "the rest": 2}, "other_spins_edge_below_the_valence_band_top_eV": 1.12, "other_spins_edge_above_the_conduction_band_bottom_eV": 2.53, "top_and_bottom_have_opposite_spins": false}, "ground_state": {"method": "r²SCAN", "program": "our DFT code", "energy_above_hull_meV_per_atom": 0, "magnetic_order": "ferromagnetic"}, "notes_on_the_results": {"notes": ["The remaining notes are on the crystal's structure and ground state.", "Its Eu has a moment of about 6 μB, which marks it as trivalent, or nearly so. The real trivalent ion has no moment in its ground state, since its orbital moment, which is left out here, cancels its spin. r²SCAN also puts its one empty majority-spin 4f level at or just above the Fermi level, which closes any real gap or makes it far too narrow."]}, "run_times": {"this_property": ["Our DFT code, r²SCAN single point with density of states, 2 runs (20 atoms, 100 k-points, 630-point k-mesh for the density of states, spin-polarised): 3.2 to 3.5 min each on 16 vCPUs (Intel Xeon).", "Of these, the runs added for the analysis of the shells (methods run: r²SCAN) used 51 vCPU-minutes.", "Of these, the runs added for the analysis of the band edges (methods run: r²SCAN) used 57 vCPU-minutes.", "A calculation may also rest on runs that weren't added for it."]}}